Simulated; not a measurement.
{"formula": "TiF4", "space_group": "P-1", "property": "dielectric response", "method": {"name": "r²SCAN perturbation theory for the field, and r²SCAN+rVV10 finite displacements for the vibrations, at 0 K", "program": "dft", "known_error": "In our tests against measurements, in r²SCAN, electronic permittivities under 5, in transition metals' compounds, were typically 10% off (4 crystals), and static ones under 20 were 4% off (85, mostly measured at room temperature)."}, "notes": ["The indices and the reflectance, at normal incidence, hold well below the gap and above the vibrations, and the polarisability is by Clausius and Mossotti's relation. A single permittivity is a mean over directions, and the single index and the reflectance follow from the mean electronic permittivity. The principal indices are listed lowest first, and the birefringence is their spread.", "Tensors have x along a and y in the plane of a and b, and a Born tensor is that of the atom at its site's listed position, with a row for each direction of the field. An element's sites are numbered in the structure's order.", "The listed frequencies are harmonic, at Γ and transverse, with each degenerate set given once. Stability away from Γ wasn't calculated.", "The remaining notes are on the crystal's structure and ground state.", "The gap of a halide in r²SCAN+rVV10 is typically 25 to 35% too narrow, by our tests."], "caution": "The crystal's structure or ground state is in some doubt; see the notes after the results.", "values": {"static_permittivity": 5.9, "electronic_permittivity": 2.41, "ionic_permittivity": 3.49, "refractive_index": 1.55, "principal_refractive_indices": [1.491, 1.557, 1.611], "birefringence": 0.121, "reflectance_below_the_gap": 0.047, "electronic_polarisability_Å3_per_formula_unit": 4.91, "static_permittivity_tensor": [[9.65, -0.52, -0.26], [-0.52, 3.53, -0.3], [-0.26, -0.3, 4.52]], "electronic_permittivity_tensor": [[2.59, -0.06, -0.03], [-0.06, 2.25, -0.06], [-0.03, -0.06, 2.41]], "born_charges_e": [{"site": "Ti", "mean": 3.97, "tensor": [[4.66, -0.27, -0.14], [-0.17, 3.3, -0.23], [-0.08, -0.24, 3.95]]}, {"site": "F1", "mean": -1.1, "tensor": [[-1.61, -0.39, 0.58], [-0.38, -0.71, 0.03], [0.47, 0.04, -0.97]]}, {"site": "F2", "mean": -0.88, "tensor": [[-0.74, 0.42, -0.21], [0.41, -1.19, 0.39], [-0.24, 0.45, -0.72]]}, {"site": "F3", "mean": -0.89, "tensor": [[-0.73, 0.24, 0.43], [0.18, -0.61, -0.32], [0.44, -0.39, -1.33]]}, {"site": "F4", "mean": -1.1, "tensor": [[-1.58, -0.01, -0.67], [-0.03, -0.79, 0.12], [-0.58, 0.14, -0.93]]}], "infrared_active_frequencies_cm-1": [106, 143, 154, 216, 226, 287, 298, 356, 531, 547, 733, 762], "permittivity_that_each_adds": [0.23, 0.32, 0.14, 1.2, 0.32, 0.08, 0.03, 0.22, 0.36, 0.29, 0.13, 0.17], "other_optical_frequencies_cm-1": [89, 129, 143, 162, 175, 195, 232, 271, 294, 362, 379, 531, 569, 751, 785], "highest_polar_longitudinal_frequency_cm-1": 850}, "structure": {"cell": {"a": 4.853, "b": 5.368, "c": 5.739, "alpha": 105.66, "beta": 90.09, "gamma": 115.89}, "sites": [["Ti", "2i", 0.2471, 0.493, 0.3168], ["F", "2i", 0.171, 0.7188, 0.6539], ["F", "2i", 0.218, 0.7438, 0.192], ["F", "2i", 0.2835, 0.2518, 0.0626], ["F", "2i", 0.3303, 0.2854, 0.5469]], "relaxed_in": "r²SCAN+rVV10", "starting_structure": "a calculated one from the Alexandria database"}, "ground_state": {"method": "r²SCAN+rVV10", "program": "dft", "energy_above_hull_meV_per_atom": 31, "magnetic_order": "none"}, "notes_on_the_results": {"notes": ["Of the 3.49 that the ions add to the mean permittivity, 1.20 comes from the vibration at 216 cm⁻¹ (kinetic energy 72% F and 28% Ti), 0.36 from that at 531 cm⁻¹ (72% F and 28% Ti) and 0.32 from that at 143 cm⁻¹ (91% F). The lowest vibration that adds 0.1 or more is at 106 cm⁻¹ (98% F), and adds 0.23. The polar vibrations' mean frequency, weighted by what each adds and taken over inverse squares, is 209 cm⁻¹.", "The lowest optical vibration's kinetic energy is 64% F and 36% Ti, and the highest one's 71% F and 29% Ti.", "The structure's symmetry forbids piezoelectricity.", "The remaining notes are on the crystal's structure and ground state.", "The crystal lies 31 meV per atom above another structure of this formula, one from our own calculations in space group P-42_1m.", "Another structure of this formula, one from the Materials Project in space group Pnma, lies 22 meV per atom below the crystal."]}, "run_times": {"this_property": ["r²SCAN+rVV10 finite-difference Γ-point phonons with their ground state (10 atoms, 80 k-points): 1.9 min on 16 vCPUs (Intel Xeon).", "r²SCAN DFPT permittivity and Born charges with their ground state (10 atoms, 80 k-points, further k-points of its own for the field's response): 11 s on 16 vCPUs (Intel Xeon).", "Together these used 33 vCPU-minutes."]}}